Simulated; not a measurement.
{"formula": "PdGa4", "space_group": "P-42_1c", "property": "Bader charges", "method": {"name": "r²SCAN, with Bader's analysis of the density", "program": "our DFT code", "known_error": "In our tests on over 100 crystals, our DFT code's and VASP's mean charges of an element differed by 0.01 e in the median, and by about 0.3 e at most, in perchlorates, where our DFT code's match a calculation with all the electrons."}, "notes": ["A Bader charge is not an oxidation state: in a salt it's usually smaller, and in an alloy it also counts how the atoms share the space.", "Our own script averages the atoms' charges, and gives any maximum of the density on a bond between two like atoms of a non-metal or metalloid to those atoms.", "Electrons between the atoms, as in an electride, count as an atom's unless the density has a maximum there."], "structure": {"cell": {"a": 5.086, "c": 6.566}, "sites": [["Pd", "2a", 0, 0, 0], ["Ga", "8e", 0.0969, 0.2575, 0.3436]], "relaxed_in": "r²SCAN", "starting_structure": "a calculated one from the Alexandria database"}, "values": {"mean_charges_e": {"Pd": -0.7, "Ga": 0.18}, "mean_basin_volumes_Å3": {"Pd": 19.0, "Ga": 16.5}}, "ground_state": {"method": "r²SCAN", "program": "our DFT code", "energy_above_hull_meV_per_atom": 113, "magnetic_order": "none"}, "run_times": {"this_property": ["Our DFT code, r²SCAN single point with Bader charges (10 atoms, 490 k-points): 36 s on 4 vCPUs (AMD EPYC)."]}}